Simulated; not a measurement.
{"formula": "ScIn3S6", "space_group": "R3", "property": "relaxed structure and formation energy", "method": {"name": "r²SCAN", "program": "dft", "known_error": "On compounds other than oxides and halides in our tests, it missed measured formation enthalpies by 0.06 eV per atom and volumes by 1.6% on average. Its competing phases and elements may have used any of our builds. Put on one zero, their energies agreed within 0.13 meV per atom in nine of ten, but about one magnetic run in fifty ended in another state."}, "notes": ["A learned potential took the relaxation's first steps, and DFT finished it. No distortion of lower symmetry was looked for, except any that an order of spins or orbitals brings, so the crystal may be unstable against one.", "The hull is built from a list of measured and predicted phases of these elements, in the same method. Most of those were relaxed by a learned potential and then loosely by DFT, which in a few left the potential's cell as it was.", "In our tests the cohesive energies of 22 transition metals missed by 0.4 eV per atom on average, and a compound carries its elements' errors in proportion.", "A label such as In1 counts that element's sites, in the structure's order.", "The formation energy is relative to hcp Sc (ferromagnetic in r²SCAN, unlike the real metal; the moments lower that metal by about 40 meV per Sc atom), tetragonal In and orthorhombic S₈.", "Our list of phases has no other structure of this formula, so none was compared.", "The gap in r²SCAN is typically 20 to 30% too narrow, by our tests."], "structure": {"cell": {"a": 6.57, "c": 17.694}, "sites": [["Sc", "3a", 0, 0, 0], ["In", "3a", 0, 0, 0.2049], ["In", "3a", 0, 0, 0.4971], ["In", "3a", 0, 0, 0.7025], ["S", "9b", 0.0022, 0.701, 0.0978], ["S", "9b", 0.0077, 0.3085, 0.5984]], "relaxed_in": "r²SCAN", "before_relaxation": {"source": "a calculated one from the Alexandria database", "space_group": "R3", "cell": {"a": 6.616, "c": 17.803}, "sites": [["Sc", "3a", 0, 0, 0], ["In", "3a", 0, 0, 0.2064], ["In", "3a", 0, 0, 0.4971], ["In", "3a", 0, 0, 0.704], ["S", "9b", 0.0027, 0.7036, 0.0982], ["S", "9b", 0.0092, 0.3086, 0.5991]]}}, "values": {"formation_energy_eV_per_atom": -1.086, "energy_above_hull_meV_per_atom": 38, "cohesive_energy_eV_per_atom": 3.98, "band_gap_eV": 1.89, "gap_is_direct": false, "least_direct_gap_eV": 2.02, "density_g_per_cm3": 4.38, "volume_Å3_per_atom": 22.05, "magnetic_order": "none", "dimensions_of_bonding": 3, "is_polar": true, "nearest_neighbours_Å": {"In–S": 2.56, "Sc–S": 2.56}, "neighbours": {"Sc": "6 S (3 at 2.56 and 3 at 2.62 Å) [ScS₆ octahedron, angles 81 to 100°]", "In1": "6 S (3 at 2.56 and 3 at 2.73 Å) [InS₆ octahedron, angles 77 to 104°]", "In2": "6 S (3 at 2.58 and 3 at 2.69 Å) [InS₆ octahedron, angles 80 to 101°]", "In3": "6 S (3 at 2.56 and 3 at 2.72 Å) [InS₆ octahedron, angles 79 to 103°]", "S1": "3 In (1 at 2.56, 1 at 2.58 and 1 at 2.73 Å) and 1 Sc at 2.62 Å", "S2": "1 Sc at 2.56 Å and 3 In (1 at 2.56, 1 at 2.69 and 1 at 2.72 Å)"}, "shortest_distances_of_other_pairs_Å": {"Sc–In": 3.63, "In–In": 3.63}, "lowest_mixture_of_other_formulas": [{"formula": "In2S3", "space_group": "I4_1/amd", "share_of_atoms": 0.75, "formation_energy_eV_per_atom": -0.767, "structure_is_from": "the Materials Project"}, {"formula": "Sc2S3", "space_group": "Fddd", "share_of_atoms": 0.25, "formation_energy_eV_per_atom": -2.197, "structure_is_from": "the Materials Project"}], "energy_above_that_mixture_meV_per_atom": 38}, "notes_on_the_results": {"notes": ["Through its 6 S, Sc shares a face with 1 In, edges with 3 In, and corners with 9 In. Through its 6 S, In1 shares a face with 1 Sc, edges with 3 In, and corners with 3 Sc and 6 In (In–S–In 130 to 131°). Through its 6 S, In2 shares a face with 1 In, edges with 3 In, and corners with 6 Sc and 3 In (In–S–In 119°). Through its 6 S, In3 shares a face with 1 In, edges with 3 Sc, and corners with 9 In (In–S–In 119 to 131°).", "No moments survive from a start with parallel spins.", "The band gap is indirect, from a point near k = (0.17, 0.13, 0.07) to the zone-boundary point k = (0, 0, 1.5). The least direct gap lies at the zone-boundary point k = (0, 0, 1.5). Here k is in the reciprocal axes of the conventional cell."]}, "run_times": {"relaxation_and_ground_state": ["The learned potential PET-MAD, first guess at the structure, which DFT may not use (10 atoms): 12 s on 4 vCPUs (Intel Xeon).", "r²SCAN single point, 2 runs (10 atoms): 16 s (50 k-points, spin-polarised) and 17 s (6×6×6 k-mesh) on 4 vCPUs (Intel Xeon).", "r²SCAN relaxation (10 atoms, 50 k-points, 4 steps): 20 s on 4 vCPUs (Intel Xeon Platinum 8259CL).", "r²SCAN single point with band energies, 2 runs (10 atoms, 50 k-points): 10 s (bands at 29 k-points) and 18 s (bands at 69 k-points) on 4 vCPUs (Intel Xeon 6975P-C).", "Together these used 6.2 vCPU-minutes."]}}